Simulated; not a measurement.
{"formula": "Zn3P2", "space_group": "P4_2/nmc", "property": "relaxed structure and ground state", "method": {"name": "B3LYP", "program": "dft", "in_general": "The crystal is relaxed with density functional theory in a plane-wave PAW code, using B3LYP, a hybrid functional that was fitted to molecules, with a fifth of exact exchange, with spin. DFT starts from a learned potential's guess (PET-MAD or PET-OMat) where that lies near the starting structure, and from the starting structure too where the guess goes far. A few collinear magnetic orders are tried wherever a moment survives, and the relaxation keeps the starting symmetry unless such an order lowers it. All this is at 0 K, for perfectly ordered crystals, without zero-point energy, spin–orbit coupling, a Hubbard U or long-range dispersion forces. Here r²SCAN relaxes each crystal first and searches its magnetic orders. B3LYP then relaxes it again on a coarser k-mesh, and its energy is corrected to the usual mesh by the change that r²SCAN shows between the two. In HSE06, where we tested it, that leaves an error of about 2 meV per atom in an insulator, and up to 20 in a metal. Where both functionals give a crystal no moments and a gap of over 0.15 eV, and r²SCAN shows that the coarser mesh displaces its structure, that is corrected in the same way."}, "structure": {"origin_choice": 2, "cell": {"a": 8.24, "c": 11.679}, "sites": [["Zn", "8g", 0.25, 0.0422, 0.1413], ["Zn", "8g", 0.25, 0.503, 0.4093], ["Zn", "8g", 0.25, 0.5414, 0.8505], ["P", "4c", 0.75, 0.25, 0.0084], ["P", "4d", 0.25, 0.25, 0.5005], ["P", "8f", 0.0058, 0.9942, 0.25]], "relaxed_in": "B3LYP", "starting_structure": "a measured one from the Crystallography Open Database", "before_relaxation": {"space_group": "P4_2/nmc", "origin_choice": 2, "cell": {"a": 8.078, "c": 11.397}, "sites": [["Zn", "8g", 0.25, 0.0325, 0.1334], ["Zn", "8g", 0.25, 0.5033, 0.3962], ["Zn", "8g", 0.25, 0.5324, 0.8568], ["P", "4c", 0.75, 0.25, 0.0029], ["P", "4d", 0.25, 0.25, 0.4943], ["P", "8f", 0.0043, 0.9957, 0.25]]}}, "values": {"volume_Å3_per_atom": 19.82, "density_g_per_cm3": 4.32, "formation_energy_eV_per_atom": -0.325, "band_gap_eV": 1.53, "least_direct_gap_eV": 1.53, "magnetic_order": "none"}, "measured": ["Measured at an unlisted temperature: a = 8.078 Å and c = 11.397 Å (Zhurnal Strukturnoi Khimii 45, 889, 2004; COD 1539991). The relaxed volume is 6.6% larger. In the measured cell, the relaxed fractional coordinates put every atom within 0.15 Å of its measured place."], "notes_on_the_results": {"notes": ["Relaxed Zn₃P₂: space group P4_2/nmc, 40 atoms in the primitive cell, 19.82 Å³ per atom, 4.32 g/cm³", "Neighbours: Zn1 has 4 P (1 at 2.37, 2 at 2.41 and 1 at 2.98 Å) [ZnP₄ tetrahedron, uneven bonds, angles 100 to 119°]. Zn2 has 4 P (2 at 2.34 and 2 at 2.74 Å, the nearest two 123° apart) [ZnP₄ tetrahedron, uneven bonds, angles 94 to 123°]. Zn3 has 4 P (1 at 2.38, 2 at 2.44 and 1 at 2.97 Å) [ZnP₄ tetrahedron, uneven bonds, angles 99 to 119°]. P1 has 6 Zn (2 at 2.34, 2 at 2.38 and 2 at 2.98 Å). P2 has 6 Zn (2 at 2.34, 2 at 2.37 and 2 at 2.97 Å). P3 has 6 Zn (2 at 2.41, 2 at 2.44 and 2 at 2.74 Å). The shortest Zn–Zn distance is 3.15 Å.", "Formation energy: −0.325 eV per atom, from hcp Zn (space group P6_3/mmc) and black P (space group Cmce; measured enthalpies start from red P or else from white P, which lies higher).", "Magnetism: no moments.", "r²SCAN had relaxed the crystal to 18.27 Å³ per atom.", "Band gap (B3LYP): 1.53 eV, direct, at Γ. On this structure r²SCAN's gap is 0.82 eV, and direct."]}, "run_times": {"this_calculation": ["The learned potential PET-MAD, first guess at the structure, which DFT may not use (40 atoms): 10 s on 4 vCPUs (AMD EPYC).", "r²SCAN single point, 2 runs (40 atoms, 18 k-points): 52 s and 97 s (spin-polarised) on 4 vCPUs (Intel Xeon).", "r²SCAN single point (40 atoms, 64 k-points): 4 s on one H100 GPU.", "r²SCAN single point (40 atoms, 64 k-points): 21 s on 16 vCPUs (AMD EPYC).", "r²SCAN relaxation (40 atoms, 36 k-points, 5 steps): 44 s on 16 vCPUs (AMD EPYC).", "B3LYP relaxation (40 atoms, 18 k-points, 6 steps): 8.4 min on 32 vCPUs (AMD EPYC).", "r²SCAN single point with band energies, 2 runs (40 atoms, 36 k-points): 11 s (bands at 3 k-points) and 28 s (bands at 42 k-points) on 16 vCPUs (AMD EPYC).", "B3LYP single point (40 atoms, 3×3×3 k-mesh): 94 s on 32 vCPUs (AMD EPYC).", "Together these used 6.0 vCPU-hours and 4 s of an H100."]}}